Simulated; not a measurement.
{"formula": "V3NiRh4", "space_group": "Pmma", "property": "Bader charges", "method": {"name": "r²SCAN, with Bader's analysis of the density", "program": "our DFT code", "known_error": "In our tests on over 100 crystals, our DFT code's and VASP's mean charges of an element differed by 0.01 e in the median, and by about 0.3 e at most, in perchlorates, where our DFT code's match a calculation with all the electrons."}, "notes": ["Sites are numbered by element in the order of the structure's list, and are given only where an element's atoms differ by 0.05 e or more.", "A Bader charge is not an oxidation state: in a salt it's usually smaller, and in an alloy it also counts how the atoms share the space.", "Our own script averages the atoms' charges, and gives any maximum of the density on a bond between two like atoms of a non-metal or metalloid to those atoms.", "Electrons between the atoms, as in an electride, count as an atom's unless the density has a maximum there.", "The remaining notes are on the crystal's structure and ground state.", "r²SCAN can give a metal moments that are too large, or that the real one lacks, and can choose the wrong order."], "values": {"mean_charges_e": {"V": 1.1, "Ni": -0.11, "Rh": -0.8}, "charges_of_unlike_sites_e": {"V1": 1.14, "V2": 1.04, "V3": 1.13}, "mean_basin_volumes_Å3": {"V": 9.6, "Ni": 11.2, "Rh": 16.2}}, "structure": {"cell": {"a": 8.491, "b": 5.449, "c": 4.531}, "sites": [["V", "2a", 0, 0, 0], ["V", "2e", 0.25, 0, 0.3568], ["V", "2f", 0.25, 0.5, 0.3317], ["Ni", "2b", 0, 0.5, 0], ["Rh", "4h", 0, 0.2513, 0.5], ["Rh", "4k", 0.25, 0.257, 0.8597]], "relaxed_in": "r²SCAN", "starting_structure": "a calculated one from the Alexandria database"}, "ground_state": {"method": "r²SCAN", "program": "our DFT code", "energy_above_hull_meV_per_atom": 35, "magnetic_order": "antiferromagnetic"}, "run_times": {"this_property": ["Our DFT code, r²SCAN single point with Bader charges (32 atoms, 224 k-points, spin-polarised): 4.7 min on 16 vCPUs (AMD EPYC)."]}}